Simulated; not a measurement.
{"formula": "LaY2Fe9", "space_group": "R-3m", "property": "magnetic ground state among collinear orders", "method": {"name": "r²SCAN", "program": "dft", "known_error": "On metals of V to Ni other than oxides and halides in our tests, it told rightly whether a magnet has a net moment or is an antiferromagnet in 82 of 96, made strong magnets' net moments 14% too large on average, and gave moments to 13 of 22 that have no magnetic order. Its competing phases and elements may have used any of our builds. Put on one zero, their energies agreed within 0.13 meV per atom in nine of ten, but about one magnetic run in fifty ended in another state."}, "notes": ["The moments are spins alone, and a site's is that within a sphere whose radius is about 0.4 of its atom's shortest bond.", "A label such as Fe1 counts that element's sites, in the structure's order.", "Moments that are too large can reverse the polarisation's sign, as they do in iron.", "r²SCAN puts the magnetic metals Cr, Fe and Co too low in energy beside many of their compounds, so one that has been made can seem unstable, most of all where that element is among its competing phases.", "In our tests r²SCAN made most magnetic metals' net moments too large, a few by over half. A weak moment can be several times too large, and even a large one may not be real."], "caution": "Some of these results are doubtful; see the notes after them.", "structure": {"cell": {"a": 5.225, "c": 24.63}, "sites": [["La", "3a", 0, 0, 0], ["Y", "6c", 0, 0, 0.1421], ["Fe", "3b", 0, 0, 0.5], ["Fe", "6c", 0, 0, 0.3325], ["Fe", "18h", 0.1647, 0.8353, 0.4154]], "relaxed_in": "r²SCAN", "starting_structure": "a calculated one from the Alexandria database"}, "values": {"magnetic_order": "ferrimagnetic", "kind_of_order_is_decided_in_this_method": true, "net_moment_μB_per_formula_unit": 19.44, "magnetisation_T": 1.17, "site_moments_μB": {"La": -0.37, "Y": -0.53, "Fe1": 2.52, "Fe2": 2.74, "Fe3": 2.68}, "spin_polarisation_at_fermi_level_percent": -66, "list_of_orders": [{"order": "parallel spins on Fe1, Fe2 and Fe3 with Y opposed", "energy_meV_per_magnetic_atom": 0}, {"order": "spins opposed in half of the Fe2–Fe3 pairs at 2.52 Å, none of the Fe1–Fe3 pairs at 2.56 Å and all of the Fe1–Fe2 pairs at 4.13 Å", "energy_meV_per_magnetic_atom": 80}, {"order": "spins opposed in half of the Fe2–Fe3 pairs at 2.52 Å, none of the Fe1–Fe3 pairs at 2.56 Å and none of the Fe1–Fe2 pairs at 4.13 Å", "energy_meV_per_magnetic_atom": 81}, {"order": "spins opposed in all of the Fe2–Fe3 pairs at 2.52 Å, none of the Fe1–Fe3 pairs at 2.56 Å and all of the Fe1–Fe2 pairs at 4.13 Å", "energy_meV_per_magnetic_atom": 181}]}, "ground_state": {"method": "r²SCAN", "program": "dft", "energy_above_hull_meV_per_atom": 90}, "notes_on_the_results": {"notes": ["By their coarse meshes of k-points, the list's energies can be several meV off.", "The polarisation is averaged over about 0.1 eV, and is negative since it favours the minority spin.", "This is the lowest state found from 14 collinear starts. The list's distances and energies, per Fe, are from rougher runs with fewer k-points, on the structure relaxed from parallel spins. With the two compared states relaxed and with the full k-points, the best other state whose large spins aren't parallel lies 67 meV per Fe higher. The list leaves out further states, from +90 up."]}}